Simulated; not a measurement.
{"formula": "SrFe(PO4)F2", "space_group": "P2_1/c", "property": "Bader charges", "method": {"name": "r²SCAN+U (U = 2.5 eV on Fe), with Bader's analysis of the density", "program": "our DFT code", "known_error": "In our tests on over 100 crystals, our DFT code's and VASP's mean charges of an element differed by 0.01 e in the median, and by about 0.3 e at most, in perchlorates, where our DFT code's match a calculation with all the electrons."}, "notes": ["Sites are numbered by element in the order of the structure's list, and are given only where an element's atoms differ by 0.05 e or more.", "A Bader charge is not an oxidation state: in a salt it's usually smaller, and in an alloy it also counts how the atoms share the space.", "Our own script averages the atoms' charges, and gives any maximum of the density on a bond between two like atoms of a non-metal or metalloid to those atoms.", "The remaining notes are on the crystal's structure and ground state.", "In our tests on oxides, the gap in r²SCAN with a U missed measured ones by 0.5 eV on average, and was about as often too wide as too narrow.", "r²SCAN+U can choose the wrong magnetic order, or give one to a crystal that really has none."], "structure": {"cell": {"a": 5.212, "b": 12.235, "c": 7.761, "beta": 117.8}, "sites": [["Sr", "4e", 0.1458, 0.2056, 0.6877], ["Fe", "2a", 0, 0, 0], ["Fe", "2d", 0.5, 0, 0.5], ["P", "4e", 0.3691, 0.6153, 0.3044], ["O", "4e", 0.2213, 0.6026, 0.4345], ["O", "4e", 0.2638, 0.7195, 0.1869], ["O", "4e", 0.2964, 0.1224, 0.0566], ["O", "4e", 0.3146, 0.5144, 0.1715], ["F", "4e", 0.1621, 0.5585, 0.7714], ["F", "4e", 0.3304, 0.1454, 0.4473]], "relaxed_in": "r²SCAN+U (U = 2.5 eV on Fe)", "starting_structure": "a measured one from the Crystallography Open Database"}, "values": {"mean_charges_e": {"Sr": 1.74, "Fe": 2.08, "P": 3.87, "O": -1.53, "F": -0.79}, "charges_of_unlike_sites_e": {"O1": -1.51, "O2": -1.57, "O3": -1.53, "O4": -1.51}, "mean_basin_volumes_Å3": {"Sr": 16.9, "Fe": 7.3, "P": 2.7, "O": 14.3, "F": 12.6}}, "ground_state": {"method": "r²SCAN+U", "program": "our DFT code", "energy_above_hull_meV_per_atom": 0, "magnetic_order": "antiferromagnetic"}, "run_times": {"this_property": ["Our DFT code, r²SCAN+U single point with Bader charges (72 atoms, 54 k-points, spin-polarised): 3.6 min on 16 vCPUs (AMD EPYC)."]}}